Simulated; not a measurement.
{"formula": "Mg4As3", "space_group": "I-43d", "property": "band gap", "method": {"name": "HSE06, without phonons or spin–orbit coupling", "program": "dft", "known_error": "In our tests HSE06 closed several narrow gaps, of up to 0.3 eV, and an optical one of 0.75 eV. A zero can also be false where the real crystal has a lower symmetry."}, "structure": {"cell": {"a": 8.154}, "sites": [["Mg", "16c", 0.0766, 0.0766, 0.0766], ["As", "12a", 0.375, 0, 0.25]], "relaxed_in": "r²SCAN", "starting_structure": "a guess, made by putting other elements into another crystal's structure, and relaxing or resizing it with learned potentials"}, "values": {"band_gap_eV": 0.0}, "ground_state": {"method": "r²SCAN", "program": "dft", "energy_above_hull_meV_per_atom": 176, "band_gap_eV": 0.0, "magnetic_order": "none"}, "run_times": {"this_property": ["HSE06 single point with band energies (14 atoms, 4×4×4 k-mesh, bands at 3 k-points): 53 s on 16 vCPUs (Intel Xeon)."]}}